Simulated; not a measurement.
{"formula": "SbCl5", "space_group": "P6_3/mmc", "property": "Mössbauer parameters", "of": {"nucleus": "121Sb"}, "method": {"name": "r²SCAN+rVV10", "program": "dft", "known_error": "In our tests its isomer shifts missed 16 measured ones by 0.5 mm/s on average, and its quadrupole couplings missed 83 measured ones of various elements, three of them Sb's, by 10% in the median."}, "notes": ["The parameters are for atoms at rest. Velocities are for the γ ray of 37.13 keV. The coupling is eQVzz, for the ground level's tabulated quadrupole moment Q of −543 mb (Stone, IAEA, INDC(NDS)-0833, 2021).", "The isomer shift is against InSb, from the density at the nucleus by a straight line that is fitted to the measured shifts of 16 sites. In our tests that line put InSb itself at +0.47 mm/s, and not at zero. How well it ranks similar crystals hasn't been tested.", "Spin–orbit coupling is left out, which can move the gradients at and beside Sb. In our tests it moved some heavy elements' by next to nothing, and Bi's in Bi₂Se₃ by over half.", "The remaining notes are on the crystal's structure and ground state.", "A real form can lie above another if it is made at high pressure or temperature. DFT can also misrank two forms, as r²SCAN puts rutile above anatase, and hcp Co above bcc."], "caution": "The crystal's structure or ground state is in some doubt; see the notes after the results.", "structure": {"cell": {"a": 7.339, "c": 7.882}, "sites": [["Sb", "2c", "1/3", "2/3", 0.25], ["Cl", "4f", "1/3", "2/3", 0.5492], ["Cl", "6h", 0.152, 0.304, 0.25]], "relaxed_in": "r²SCAN+rVV10", "starting_structure": "a measured one from the Crystallography Open Database"}, "values": {"sites": {"Sb": {"isomer_shift_mm_per_s": 4.31, "quadrupole_coupling_mm_per_s": 2.36, "Vzz_1e21_V_per_m2": -5.38, "asymmetry": 0, "Vzz_axis": "along c (towards a neighbouring Cl)"}}}, "ground_state": {"method": "r²SCAN+rVV10", "program": "dft", "energy_above_hull_meV_per_atom": 30, "magnetic_order": "none"}, "notes_on_the_results": {"notes": ["By Löwdin's projections, Sb's valence shell holds 1.26 s and 2.13 p electrons, of which the p orbital along the axis of Vzz holds 0.73 electrons, and the two across it 0.70 each on average. These counts move charge from anions to cations, so they compare only between sites with like neighbours, and to about 0.03 electron. In our tests an imbalance of under 0.2 electron followed the gradient poorly. In a few test crystals an s electron was worth about −19 mm/s of shift, and a p electron +1.", "The remaining notes are on the crystal's structure and ground state.", "The crystal lies 30 meV per atom above another structure of this formula, a measured one (COD 1535165) in space group P2_1/c, made of separate Sb₂Cl₁₀ molecules.", "In our tests on crystals of molecules, so narrow a gap in r²SCAN+rVV10 was typically 25 to 40% narrower than HSE06's, which may itself be too narrow."]}, "run_times": {"this_property": ["r²SCAN+rVV10 single point with electric field gradients (12 atoms, 5×5×5 k-mesh): 17 s on 4 vCPUs (Intel Xeon).", "r²SCAN+rVV10 single point (12 atoms, 5×5×5 k-mesh): 22 s on 4 vCPUs (Intel Xeon).", "Together these used 2.6 vCPU-minutes."]}}